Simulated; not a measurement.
{"formula": "FeAgZn2", "space_group": "R-3m", "property": "relaxed structure and formation energy", "method": {"name": "r²SCAN", "program": "dft", "known_error": "On magnetic metals in our tests, it missed measured formation enthalpies by 0.08 eV per atom and volumes by 2% on average. Its competing phases and elements may have used any of our builds. Put on one zero, their energies agreed within 0.13 meV per atom in nine of ten, but about one magnetic run in fifty ended in another state."}, "notes": ["A learned potential took the relaxation's first steps, and DFT finished it. No distortion of lower symmetry was looked for, except any that an order of spins or orbitals brings, so the crystal may be unstable against one.", "The hull is built from a list of measured and predicted phases of these elements, in the same method. Most of those were relaxed by a learned potential and then loosely by DFT, which in a few left the potential's cell as it was.", "In our tests the cohesive energies of 22 transition metals missed by 0.4 eV per atom on average, and a compound carries its elements' errors in proportion.", "The states at the Fermi level are averaged over about 0.1 eV.", "The formation energy is relative to ferromagnetic bcc Fe, fcc Ag and hcp Zn.", "Our list of phases has no other structure of this formula, so none was compared.", "r²SCAN puts the magnetic metals Cr, Fe and Co too low in energy beside many of their compounds, so one that has been made can seem unstable, most of all where that element is among its competing phases. In our tests, the formation energies of CoSb, Co₂P, Zr₂Co, HfCo₂, FeGe, FeSi and Cr₃Si lay about 0.1 to 0.2 eV per atom above measured ones, but those of Pt's alloys with Cr or Fe (CrPt₃, FePt, FePt₃ and Fe₃Pt) lay about as far below.", "r²SCAN can give a metal moments that are too large, or that the real one lacks, and can choose the wrong order."], "values": {"formation_energy_eV_per_atom": 0.05, "energy_above_hull_meV_per_atom": 88, "cohesive_energy_eV_per_atom": 2.57, "band_gap_eV": 0.0, "states_at_fermi_level_per_eV_per_atom": 0.38, "unenhanced_sommerfeld_coefficient_mJ_per_K2_per_mol_of_atoms": 0.91, "density_g_per_cm3": 8.54, "volume_Å3_per_atom": 14.31, "magnetic_order": "antiferromagnetic", "kind_of_order_is_decided_in_this_method": true, "net_moment_μB_per_formula_unit": 0.0, "dimensions_of_bonding": 3, "is_polar": false, "nearest_neighbours_Å": {"Fe–Zn": 2.61, "Ag–Ag": 2.74}, "neighbours": {"Fe": "6 Zn at 2.61 Å and 6 Fe at 2.74 Å [cuboctahedron]", "Ag": "6 Ag at 2.74 Å and 6 Zn at 2.81 Å [cuboctahedron]", "Zn": "3 Fe at 2.61 Å, 6 Zn at 2.74 Å and 3 Ag at 2.81 Å [cuboctahedron]"}, "lowest_mixture_of_other_formulas": [{"formula": "Ag6Zn7", "space_group": "R-3m", "share_of_atoms": 0.542, "formation_energy_eV_per_atom": -0.052, "structure_is_from": "Alexandria"}, {"formula": "Fe4Zn9", "space_group": "I-43m", "share_of_atoms": 0.301, "formation_energy_eV_per_atom": -0.031, "structure_is_from": "the Materials Project"}, {"formula": "Fe", "share_of_atoms": 0.157}], "energy_above_that_mixture_meV_per_atom": 88}, "structure": {"cell": {"a": 2.744, "c": 26.344}, "sites": [["Fe", "3a", 0, 0, 0], ["Ag", "3b", 0, 0, 0.5], ["Zn", "6c", 0, 0, 0.2548]], "relaxed_in": "r²SCAN", "before_relaxation": {"source": "a calculated one from the Alexandria database", "space_group": "R-3m", "cell": {"a": 2.762, "c": 26.613}, "sites": [["Fe", "3a", 0, 0, 0], ["Ag", "3b", 0, 0, 0.5], ["Zn", "6c", 0, 0, 0.2558]]}}, "run_times": {"relaxation_and_ground_state": ["The learned potential PET-OMat, first guess at the structure, which DFT may not use (4 atoms): 9 s on 4 vCPUs (Intel Xeon).", "r²SCAN single point, 8 runs: from 7 s (4 atoms, 675 k-points, light settings) to 17 s (8 atoms, 361 k-points, spin-polarised, light settings) on 4 vCPUs (Intel Xeon), summing to 93 s.", "r²SCAN single point, 7 runs (spin-polarised): from 7 s (16 atoms, 196 k-points, light settings) to 51 s (16 atoms, 420 k-points) on 16 vCPUs, summing to 2.8 min.", "r²SCAN relaxation (4 atoms, 784 k-points, spin-polarised, 5 steps): 27 s on 4 vCPUs (Intel Xeon).", "r²SCAN relaxation, 4 runs (spin-polarised): from 18 s (4 atoms, 3,456 k-points, 5 steps) to 72 s (16 atoms, 420 k-points, 6 steps) on 16 vCPUs (Intel Xeon), summing to 2.5 min.", "r²SCAN single point with band energies (8 atoms, 1,728 k-points, bands at 179 k-points, spin-polarised): 38 s on 16 vCPUs (Intel Xeon).", "Together these used 1.7 vCPU-hours."]}}